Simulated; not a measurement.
{"formula": "KHoS2", "space_group": "R-3m", "property": "relaxed structure and formation energy", "method": {"name": "r²SCAN+rVV10", "program": "our DFT code", "known_error": "On compounds with a large volume per atom in our tests, it missed measured formation enthalpies by 0.06 eV per atom and volumes by 1.7% on average. Its competing phases and elements may have used one too. Put on one zero, their energies agreed within 0.13 meV per atom in nine of ten, but about one magnetic run in fifty ended in another state."}, "notes": ["A learned potential took the relaxation's first steps, and DFT finished it. No distortion of lower symmetry was looked for, except any that an order of spins or orbitals brings, so the crystal may be unstable against one.", "The hull is built from a list of measured and predicted phases of these elements, in the same method. Most of those were relaxed by a learned potential and then loosely by DFT, which in a few left the potential's cell as it was.", "Ho is calculated as trivalent, with its 4f electrons held in the core, so their moment and levels are left out. Its PAW file is pslibrary's, regenerated with an added f projector that was set by agreement with VASP.", "The gap in r²SCAN+rVV10 is usually too narrow, but the 4f levels that are left out, above all Pr's and Tb's, can really lie inside a wide gap, and make the real one narrower still."], "caution": "Some of these results are doubtful; see the notes after them.", "values": {"formation_energy_eV_per_atom": -2.203, "energy_above_hull_meV_per_atom": 0, "band_gap_eV": 2.64, "gap_is_direct": false, "least_direct_gap_eV": 3.36, "density_g_per_cm3": 4.43, "volume_Å3_per_atom": 25.1, "magnetic_order_without_4f_moments": "none", "dimensions_of_bonding": 3, "is_polar": false, "nearest_neighbours_Å": {"Ho–S": 2.74, "K–S": 3.16}, "neighbours": {"K": "6 S at 3.16 Å [KS₆ octahedron, angles 79 to 101°]", "Ho": "6 S at 2.74 Å [HoS₆ octahedron, angles 86 to 94°]", "S": "3 Ho at 2.74 Å and 3 K at 3.16 Å"}, "shortest_distances_of_other_pairs_Å": {"K–K": 4.0, "Ho–Ho": 4.0}, "lowest_mixture_of_other_formulas": [{"formula": "Ho2S3", "space_group": "Pnma", "share_of_atoms": 0.625, "formation_energy_eV_per_atom": -2.427, "structure_is_from": "the Materials Project"}, {"formula": "K2S", "space_group": "Fm-3m", "share_of_atoms": 0.375, "formation_energy_eV_per_atom": -1.27, "structure_is_from": "the Materials Project"}], "energy_above_that_mixture_meV_per_atom": -210}, "measured": ["Measured at 303 K: a = 4.010 Å and c = 21.878 Å (Havlák et al., Acta Crystallographica C, 2015; COD 2020013). The relaxed volume is 1.1% smaller. In the measured cell, the relaxed fractional coordinates put every atom within 0.01 Å of its measured place.", "Measured: volume 25.39 Å³/atom (303 K, diffraction)."], "structure": {"cell": {"a": 3.996, "c": 21.785}, "sites": [["K", "3a", 0, 0, 0], ["Ho", "3b", 0, 0, 0.5], ["S", "6c", 0, 0, 0.2344]], "relaxed_in": "r²SCAN+rVV10", "before_relaxation": {"source": "a measured one from the Crystallography Open Database", "space_group": "R-3m", "cell": {"a": 4.01, "c": 21.878}, "sites": [["K", "3a", 0, 0, 0], ["Ho", "3b", 0, 0, 0.5], ["S", "6c", 0, 0, 0.2343]]}}, "notes_on_the_results": {"notes": ["The formation energy is relative to bcc K, hcp Ho (with weak ferromagnetic 5d moments in r²SCAN+rVV10; another order or stacking of that metal may lie slightly lower) and orthorhombic S₈.", "Learned potentials relaxed some other structures of this formula and put them higher, and DFT didn't calculate them, so one may still be lower. The nearest is in space group P6_3/mmc, and is estimated to lie about 5 meV per atom higher.", "The relaxed crystal is itself among the listed phases, one from the Materials Project, and the Materials Project or the COD lists a sample in its space group.", "Formation energies here have false steps from one lanthanide to the next. The energy above the hull mostly cancels these steps. These calculations overstate the lanthanides' contraction. In our r²SCAN tests against measured cells, insulators' volumes were typically 2% too large with Pr or Nd and 1 to 2% too small with Dy to Tm, against 0.5% too large with Y, La or Lu.", "No moments survive from a start with parallel spins.", "The band gap is indirect, from Γ to the zone-boundary point k = (0, 0.5, 1). The least direct gap lies at the zone-boundary point k = (0, 0.5, 1). Here k is in the reciprocal axes of the conventional cell."]}, "run_times": {"relaxation_and_ground_state": ["Our DFT code, r²SCAN+rVV10 single point, 2 runs (4 atoms): 7 s (108 k-points, spin-polarised) and 8 s (400 k-points) on 4 vCPUs (AMD EPYC).", "Our DFT code, r²SCAN+rVV10 relaxation (4 atoms, 108 k-points, 5 steps): 7 s on 4 vCPUs (AMD EPYC).", "Our DFT code, r²SCAN+rVV10 single point with band energies, 2 runs (4 atoms, 108 k-points): 6 s (bands at 36 k-points) and 8 s (bands at 80 k-points) on 4 vCPUs (AMD EPYC).", "Together these used 2.4 vCPU-minutes."]}}